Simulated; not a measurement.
{"formula": "BaLa2MgRu", "space_group": "P4/mmm", "property": "Bader charges", "method": {"name": "r²SCAN, with Bader's analysis of the density", "program": "our DFT code", "known_error": "In our tests on over 100 crystals, our DFT code's and VASP's mean charges of an element differed by 0.01 e in the median, and by about 0.3 e at most, in perchlorates, where our DFT code's match a calculation with all the electrons."}, "notes": ["A Bader charge is not an oxidation state: in a salt it's usually smaller, and in an alloy it also counts how the atoms share the space.", "Our own script averages the atoms' charges, and gives any maximum of the density on a bond between two like atoms of a non-metal or metalloid to those atoms.", "Electrons between the atoms, as in an electride, count as an atom's unless the density has a maximum there."], "values": {"mean_charges_e": {"Ba": 0.68, "La": 0.7, "Mg": 0.85, "Ru": -2.88}, "mean_basin_volumes_Å3": {"Ba": 37.3, "La": 32.9, "Mg": 18.3, "Ru": 46.9}, "electrons_outside_the_atoms_per_formula_unit": 0.05}, "structure": {"cell": {"a": 5.46, "c": 5.666}, "sites": [["Ba", "1a", 0, 0, 0], ["La", "2e", 0, 0.5, 0.5], ["Mg", "1c", 0.5, 0.5, 0], ["Ru", "1d", 0.5, 0.5, 0.5]], "relaxed_in": "r²SCAN", "starting_structure": "a calculated one from the Alexandria database"}, "ground_state": {"method": "r²SCAN", "program": "our DFT code", "energy_above_hull_meV_per_atom": 65, "magnetic_order": "none"}, "notes_on_the_results": {"notes": ["The density has maxima away from the nuclei, whose 0.05 electrons per formula unit belong to no atom."]}, "run_times": {"this_property": ["Our DFT code, r²SCAN single point with Bader charges (5 atoms, 588 k-points): 21 s on 4 vCPUs (AMD EPYC)."]}}